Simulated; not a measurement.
{"formula": "IrSbTe", "space_group": "P2_13", "property": "relaxed structure and formation energy", "method": {"name": "r²SCAN", "program": "our DFT code", "known_error": "On compounds other than oxides and halides in our tests, it missed measured formation enthalpies by 0.06 eV per atom and volumes by 1.6% on average. Its competing phases and elements may have used one too. Put on one zero, their energies agreed within 0.13 meV per atom in nine of ten, but about one magnetic run in fifty ended in another state."}, "notes": ["A learned potential took the relaxation's first steps, and DFT finished it. No distortion of lower symmetry was looked for, except any that an order of spins or orbitals brings, so the crystal may be unstable against one.", "The values with spin–orbit coupling rest on a further run, with no atom moved. All the others leave it out. In our tests on six compounds, our DFT code and VASP differed by 0.01 eV per atom on average in the coupling's effect on the formation energy.", "The hull is built from a list of measured and predicted phases of these elements, in the same method. Most of those were relaxed by a learned potential and then loosely by DFT, which in a few left the potential's cell as it was.", "In our tests the cohesive energies of 22 transition metals missed by 0.4 eV per atom on average, and a compound carries its elements' errors in proportion.", "The formation energy is relative to fcc Ir, rhombohedral Sb and trigonal Te."], "caution": "Some of these results are doubtful; see the notes after them.", "structure": {"cell": {"a": 6.448}, "sites": [["Ir", "4a", 0.0021, 0.0021, 0.0021], ["Sb", "4a", 0.6268, 0.6268, 0.6268], ["Te", "4a", 0.3749, 0.3749, 0.3749]], "relaxed_in": "r²SCAN", "before_relaxation": {"source": "a calculated one from the Materials Project", "space_group": "P2_13", "cell": {"a": 6.448}, "sites": [["Ir", "4a", 0.0021, 0.0021, 0.0021], ["Sb", "4a", 0.6268, 0.6268, 0.6268], ["Te", "4a", 0.3748, 0.3748, 0.3748]]}}, "values": {"formation_energy_eV_per_atom": -0.479, "energy_above_hull_meV_per_atom": 0, "cohesive_energy_eV_per_atom": 4.46, "band_gap_eV": 0.92, "gap_is_direct": false, "least_direct_gap_eV": 1.29, "density_g_per_cm3": 10.94, "volume_Å3_per_atom": 22.34, "magnetic_order": "none", "formation_energy_with_spin_orbit_eV_per_atom": -0.459, "band_gap_with_spin_orbit_eV": 0.89, "least_direct_gap_with_spin_orbit_eV": 1.22, "dimensions_of_bonding": 3, "is_polar": false, "nearest_neighbours_Å": {"Ir–Sb": 2.66, "Ir–Te": 2.69}, "neighbours": {"Ir": "3 Sb at 2.66 Å and 3 Te at 2.69 Å", "Sb": "3 Ir at 2.66 Å and 1 Te at 2.81 Å [6 more Te at 3.59 to 3.61 Å]", "Te": "3 Ir at 2.69 Å and 1 Sb at 2.81 Å"}, "shortest_distances_of_other_pairs_Å": {"Sb–Sb": 3.95}, "lowest_mixture_of_other_formulas": [{"formula": "IrSb2", "space_group": "P2_1/c", "share_of_atoms": 0.5, "formation_energy_eV_per_atom": -0.434, "structure_is_from": "the Materials Project"}, {"formula": "IrTe2", "space_group": "Pnma", "share_of_atoms": 0.5, "formation_energy_eV_per_atom": -0.346, "structure_is_from": "the Materials Project"}], "energy_above_that_mixture_meV_per_atom": -89}, "measured": ["Measured: density 11.2 g/cm³ (pyrite type, 298 K, ordered, X-ray density)."], "notes_on_the_results": {"notes": ["Through its 3 Te, Ir shares corners with 6 Ir (Ir–Te–Ir 117°). That count leaves out Sb.", "The IrTe₂ in the mixture lies 37 meV per atom below a measured form, which is in space group P-3m1 (COD 9009106).", "Another structure of this formula, one built by analogy with a form of IrSbS, in space group Pca2_1, lies 4 meV per atom below the crystal, which counts as a tie, and has nearly the same volume.", "The relaxed crystal is itself among the listed phases, one from the Materials Project, and the Materials Project or the COD lists a sample in its space group.", "No moments survive from a start with parallel spins.", "The band gap is indirect, from a point near k = (0.37, 0, 0.34) to Γ. The least direct gap lies at a point near k = (0.2, 0, 0). Here k is in the reciprocal axes of the conventional cell.", "Without spin–orbit coupling, a narrow gap in r²SCAN of a compound of Sb, Te, Hg or Tl can be too wide as well as too narrow."]}, "run_times": {"relaxation_and_ground_state": ["Our DFT code, r²SCAN single point, 3 runs (12 atoms): from 7 s (3×3×3 k-mesh) to 10 s (32 k-points, spin-polarised) on 4 vCPUs (AMD EPYC), summing to 26 s.", "Our DFT code, r²SCAN relaxation (12 atoms, 32 k-points, 6 steps): 14 s on 4 vCPUs (AMD EPYC).", "Our DFT code, r²SCAN single point with band energies, 3 runs (12 atoms, 32 k-points): from 9 s (bands at 10 k-points) to 17 s (bands at 33 k-points) on 4 vCPUs (AMD EPYC), summing to 38 s.", "Our DFT code, r²SCAN+SOC single point with band energies, 2 runs (12 atoms, 3×3×3 k-mesh, bands at 11 k-points): 15 to 18 s each on 16 vCPUs (AMD EPYC).", "Together these used 14 vCPU-minutes."]}}